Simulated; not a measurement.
{"formula": "InSe", "space_group": "R3m", "property": "a dopant's or impurity's charge states, levels and formation energy", "of": {"defect": "interstitial N"}, "series": ["Guests between the atoms in InSe (R3m)", "N between the atoms in different crystals"], "results": {"r²SCAN+rVV10": {"method": {"name": "r²SCAN+rVV10 supercell at one k-point, searched from several starting structures in PBEsol, corrected for its size, and set against HSE06's band edges, with the energies of the states that are stable or nearly so from a larger supercell of 128 atoms at four k-points", "program": "VASP 6.6.1 for the supercells and the alignment of the band edges, and our DFT code for the host's permittivities, gap in HSE06 and competing phases, with our own scripts for the search, the relaxations and the size correction", "known_error": "As it's run here, against 10 measured levels of interstitials (all in Si or Ge), this method was 0.08 eV off on average, or 7% of the gap (18% at worst), where guessing mid-gap is 27% off. Any that it didn't find in the gap (2) count as at its edge. That passed our mark. The tests of the method as it's run here weren't blind: the calculation, and our rules for which values count, were refined after results on those cases had been seen, though nothing was fitted to them. Formation energies were checked only for 8 interstitial 3d metals in Si, and were 0.43 eV (16%) from measured ones on average, and mostly too low.", "formation_energies": "They are VASP's, all raised by 0.09 eV, which is our DFT code's difference from it on single points at a charge of −1, each with its own elements. That is because VASP's PAW files here are lighter."}, "values": {"host_band_gap_in_HSE06_eV": 1.16, "stable_charges": [0, -1], "transition_levels": [{"charges": "0/-1", "above_valence_band_eV": 0.3, "below_conduction_band_eV": 0.86}], "formation_energy_with_fermi_level_at_valence_band_top_eV": {"+1": 3.75, "0": 3.55, "-1": 3.85, "-2": 5.84}, "formation_energy_with_fermi_level_in_mid_gap_eV": 3.27, "growth_for_these_energies": {"favours_the_defect": "most", "chemical_potentials_from_elements_at_0_K_eV": {"N": -1.03}, "in_equilibrium_with": ["N₂ gas at 1000 K and 1 bar"]}, "unpaired_electrons": {"0": 1, "-1": 0}}, "bader_charges": {"method": "Bader's partition of r²SCAN+rVV10's density in our DFT code, on VASP's structures and spins, in units of e. They are usually much smaller than formal charges.", "by_the_cell's_charge": {"0": {"guest": -1.09, "nearest_neighbours": [{"element": "In", "count": 2, "mean_charge": 1.23, "in_the_perfect_crystal": 0.77}]}, "−1": {"guest": -1.49, "nearest_neighbours": [{"element": "In", "count": 4, "mean_charge": 1.07, "in_the_perfect_crystal": 0.77}]}}}, "second_code": {"method": "Our DFT code repeated the stable states in r²SCAN+rVV10 as single points on VASP's structures and spins, with its own PAW files and its own energies of the elements. It then searched each for a lower electronic state, with the spin free and the atoms held. The structures, the band edges, any change in a larger supercell and any hydrogen-like estimate are taken from the first calculation, so those aren't checked.", "levels_above_valence_band": {"(0/−1)": {"VASP_eV": 0.3, "dft_eV": 0.28, "difference_as_percent_of_the_gap": -1.4}}, "formation_energy_from_the_elements_in_mid_gap": {"VASP_eV": 2.16, "dft_eV": 2.24, "difference_as_percent": 3.9}, "search_by_charge": {"0": "It found no state more than 0.05 eV lower.", "−1": "It found no state more than 0.05 eV lower."}}}, "HSE06": {"method": {"name": "HSE06 supercell at one k-point, with the atoms relaxed from where r²SCAN+rVV10 left them after a search in PBEsol, and corrected for its size, with r²SCAN+rVV10's changes of energy in a larger supercell of 128 atoms at four k-points", "program": "Our DFT code, after the semilocal runs in VASP 6.6.1, with our own scripts for the search, the relaxations and the size correction", "known_error": "As it's run here, against 9 measured levels of interstitials (all in Si or Ge), this method was 0.13 eV off on average, or 12% of the gap (28% at worst), where guessing mid-gap is 26% off. Any that it didn't find in the gap (2) count as at its edge. That missed our pass mark, since it lacked over a fifth of the levels. It gave no value for 1 more. The tests of the method as it's run here weren't blind: the calculation, and our rules for which values count, were refined after results on those cases had been seen, though nothing was fitted to them."}, "values": {"host_band_gap_eV": 1.15, "stable_charges": [1, 0, -1], "transition_levels": [{"charges": "+1/0", "above_valence_band_eV": 0.03, "below_conduction_band_eV": 1.12}, {"charges": "0/-1", "above_valence_band_eV": 0.34, "below_conduction_band_eV": 0.81}]}}, "DD-RSH-CAM": {"method": {"name": "DD-RSH-CAM supercell at one k-point, with the atoms relaxed from where r²SCAN+rVV10 left them after a search in PBEsol, and corrected for its size, with r²SCAN+rVV10's changes of energy in a larger supercell of 128 atoms at four k-points", "program": "Our DFT code, after the semilocal runs in VASP 6.6.1, with our own scripts for the search, the relaxations and the size correction", "known_error": "As it's run here, against 9 measured levels of interstitials (all in Si or Ge), this method was 0.23 eV off on average, or 20% of the gap (54% at worst), and mostly too high, where guessing mid-gap is 26% off. Any that it didn't find in the gap (2) count as at its edge. That missed our pass mark, since it lacked over a fifth of the levels. It gave no value for 1 more. The tests of the method as it's run here weren't blind: the calculation, and our rules for which values count, were refined after results on those cases had been seen, though nothing was fitted to them."}, "values": {"host_band_gap_eV": 1.45, "stable_charges": [0, -1], "transition_levels": [{"charges": "0/-1", "above_valence_band_eV": 0.62, "below_conduction_band_eV": 0.83}]}}}, "agreement": "The functionals r²SCAN+rVV10, HSE06 and DD-RSH-CAM agree that this defect can turn negative (an acceptor level), but not on whether it can also turn positive (a donor level): in r²SCAN+rVV10 and DD-RSH-CAM it is stable at a charge of 0 and −1; in HSE06 at +1, 0 and −1. A level counts here however deep it is, and needn't dope the crystal. The one level that can be compared is (0/−1): r²SCAN+rVV10, HSE06 and DD-RSH-CAM put it 26%, 30% and 43% of the way up their gaps, and differ by 17% of the gap. These results aren't independent: the hybrids start from r²SCAN+rVV10's structures and spins, or from each other's, and try no other charge, and r²SCAN+rVV10 takes HSE06's band edges.", "formation_energy_from_the_elements_in_mid_gap": {"about": "The guest comes from its element at 0 K, and any atom that it replaces returns to its own, so no compound limits their chemical potentials. The Fermi level is in the middle of HSE06's gap, and each method has its own lowest charge there. The elements have r²SCAN's structures and magnetic orders in each method, but for weak moments and moves worth under 0.05 eV, and any change that r²SCAN found in a larger supercell is added in each. Unless it's noted otherwise, the r²SCAN and rev-vdW-DF2 values are VASP's, shifted by our DFT code's difference from it on single points in r²SCAN. The HSE06 value comes from the same code and supercells as its levels, with no dispersion forces. The rev-vdW-DF2 value comes from single points in VASP on r²SCAN's structures and spins, at each charge within 0.5 eV of the lowest in r²SCAN. HSE06's and rev-vdW-DF2's formation energies haven't been checked against measurements.", "r²SCAN+rVV10": {"program": "VASP, shifted towards our DFT code", "charge": -1, "energy_eV": 2.24}, "HSE06": {"program": "our DFT code", "charge": -1, "energy_eV": 2.73, "by_charge_with_fermi_level_at_valence_band_top_eV": {"+1": 2.94, "0": 2.97, "−1": 3.31}}, "rev-vdW-DF2": {"program": "VASP, shifted towards our DFT code", "charge": -1, "energy_eV": 2.28}, "agreement": {"on_the_sign": "they agree", "spread_eV": 0.49, "spread_as_percent_of_the_mean_size": 20}}, "explaining_quantities": {"about": "These are for the first supercell, and the charges that came out stable, except those whose energy is only an estimate. Each functional relaxes from the last one's structure, and stops once it's predicted to gain under 8 meV more (16 in r²SCAN, after its first step), so distances may be a few hundredths of an Å off its own minimum, or still the last one's. One k-point can split bonds that should be equal, by as much as 6% for a soft centre in a narrow gap, and so a splitting of that size doesn't show a real distortion. A guest's move off its site may be false too. Orbitals are Kohn–Sham ones at the supercell's one k-point, which misses the band edges, and count from that functional's own valence-band top with no correction for the cell's charge, so they aren't transition levels. The nearest atoms needn't all be bonded.", "host_band_edges_on_r²SCAN+rVV10's_structure_with_the_mean_potentials_aligned": {"r²SCAN+rVV10": {"valence_band_top_eV": 0.0, "conduction_band_bottom_eV": 0.79}, "HSE06": {"valence_band_top_eV": -0.2, "conduction_band_bottom_eV": 0.96}}, "host_static_permittivity_in_r²SCAN_principal_values": [7.6, 10.7, 10.7], "r²SCAN+rVV10": {"moments_and_shares": "within VASP's atomic spheres", "by_charge": {"0": {"nearest_atoms_Å": {"In": [2.1, 2.1, 3.22, 3.3]}, "largest_move_of_a_host_atom_Å": 0.49, "the_cell's_moment_μB": 1, "moment_on_the_guest_μB": 0.6, "highest_filled_orbital": {"eV": -0.16, "percent_on_the_guest": 2}, "lowest_empty_orbital": {"eV": 0.67, "percent_on_the_guest": 64}}, "-1": {"nearest_atoms_Å": {"In": [2.12, 2.14, 2.35, 2.36]}, "largest_move_of_a_host_atom_Å": 0.75, "the_cell's_moment_μB": 0, "highest_filled_orbital": {"eV": -0.08, "percent_on_the_guest": 2}, "lowest_empty_orbital": {"eV": 1.61, "percent_on_the_guest": 1}}}}, "HSE06": {"moments_and_shares": "Hirshfeld's and Voronoi's, in our DFT code", "by_charge": {"+1": {"nearest_atoms_Å": {"Se": [1.88], "In": [2.07, 2.09, 3.47]}, "largest_move_of_a_host_atom_Å": 1.31, "the_cell's_moment_μB": 0, "highest_filled_orbital": {"eV": -0.24, "percent_on_the_guest": 1}, "lowest_empty_orbital": {"eV": 1.71, "percent_on_the_guest": 4}}, "0": {"nearest_atoms_Å": {"In": [2.09, 2.09, 3.25, 3.31]}, "largest_move_of_a_host_atom_Å": 0.5, "the_cell's_moment_μB": 1, "moment_on_the_guest_μB": 0.83, "highest_filled_orbital": {"eV": -0.18, "percent_on_the_guest": 2}, "lowest_empty_orbital": {"eV": 1.31, "percent_on_the_guest": 64}}, "-1": {"nearest_atoms_Å": {"In": [2.08, 2.11, 2.34, 2.35]}, "largest_move_of_a_host_atom_Å": 0.73, "the_cell's_moment_μB": 0, "highest_filled_orbital": {"eV": -0.11, "percent_on_the_guest": 2}, "lowest_empty_orbital": {"eV": 2.02, "percent_on_the_guest": 1}}}}, "DD-RSH-CAM": {"moments_and_shares": "Hirshfeld's and Voronoi's, in our DFT code", "by_charge": {"0": {"nearest_atoms_Å": {"In": [2.08, 2.08, 3.32, 3.34]}, "largest_move_of_a_host_atom_Å": 0.5, "the_cell's_moment_μB": 1, "moment_on_the_guest_μB": 0.88, "highest_filled_orbital": {"eV": -0.22, "percent_on_the_guest": 2}, "lowest_empty_orbital": {"eV": 1.85, "percent_on_the_guest": 54}}, "-1": {"nearest_atoms_Å": {"In": [2.07, 2.1, 2.33, 2.34]}, "largest_move_of_a_host_atom_Å": 0.72, "the_cell's_moment_μB": 0, "highest_filled_orbital": {"eV": -0.14, "percent_on_the_guest": 2}, "lowest_empty_orbital": {"eV": 2.3, "percent_on_the_guest": 1}}}}}, "structure": {"host": {"relaxed_in": "r²SCAN+rVV10", "relaxed_by": "our DFT code", "cell": {"a": 4.019, "c": 25.252}, "sites": [["In", "3a", 0, 0, 0], ["In", "3a", 0, 0, 0.1103], ["Se", "3a", 0, 0, 0.2832], ["Se", "3a", 0, 0, 0.4938]], "starting_structure": "a calculated one from the Materials Project"}, "defect_in_r²SCAN+rVV10": {"supercell_vectors_Å": [[-8.038, 2.32, -8.417], [-2.01, -8.122, -8.417], [-10.048, 1.16, 8.417]], "the_16_nearest_atoms_from_the_guest_by_charge_Å": {"0": [["In", 0.84, -0.59, -1.83], ["In", 0.81, -0.55, 1.86], ["In", -0.96, 2.75, -1.36], ["In", -0.99, 2.81, 1.41], ["In", -3.01, -0.71, -1.38], ["In", -3.03, -0.68, 1.4], ["Se", 1.01, 1.82, -2.87], ["Se", 0.99, 1.86, 2.9], ["Se", -1.16, -1.93, -2.84], ["Se", -1.18, -1.92, 2.86], ["Se", -3.02, 1.64, -2.61], ["In", 2.96, 2.81, -1.39], ["In", 2.95, 2.84, 1.42], ["Se", -3.01, 1.65, 2.64], ["Se", 2.96, -1.8, 2.66], ["Se", 2.99, -1.83, -2.63]], "-1": [["In", 0.82, -0.51, -1.88], ["In", 1.16, -0.71, 1.66], ["In", -0.43, 2.22, 0.64], ["In", -2.15, -0.77, 0.62], ["Se", 1.42, 1.76, 2.53], ["Se", -0.86, -2.18, 2.49], ["Se", -2.58, 1.46, 2.02], ["In", -0.77, 2.88, -2.03], ["In", -2.87, -0.85, -2.05], ["Se", 1.25, 1.66, -3.3], ["Se", -0.81, -2.0, -3.31], ["In", 3.32, 2.68, 0.97], ["In", -0.68, -4.29, 0.93], ["Se", 3.36, -2.0, 2.19], ["Se", 3.02, -1.77, -2.8], ["Se", -2.76, 1.56, -3.24]]}}}, "notes": {"on all the methods": ["Charges from +1 to −3 were calculated, in a supercell of 48 atoms whose images lie 11.9 Å apart. There, at one mean-value k-point, away from Γ, VASP relaxed 99 defect structures with PBEsol, and then, with r²SCAN+rVV10, the best at each charge that the defect held. A relaxation stops, often at its first step in the second functional, once it is predicted to gain under 4 meV more in the first or 8 meV in the second (16 after its first step), and that gain is counted. One that runs out of steps may have up to 50 meV left. The size correction (after Kumagai and Oba) uses a static permittivity of 7.6 to 10.7 by axis. Of the structures in PBEsol, 48 began from random places, at charges of +1, 0, −1 and −2, and 15 of these came to no usable end. Where PBEsol left other forms near the best there, the lowest few were relaxed in r²SCAN+rVV10 too. Last, ten in PBEsol began from the best structure of a nearby charge. That stage, with its finds carried to nearby charges, lowered the first supercell's own state by 0.39 eV at −1.", "Only its likeliest places and some random ones were calculated, so a lower one may have been missed.", "A guest that takes a host atom's site, and leaves that atom between the others, can count as this defect too, but the search often misses such forms. The values aren't compared with those of the two as separate defects, which may cost less.", "Only the nearest neighbours are listed, so longer bonds may be left out.", "Every value leaves out spin–orbit coupling, which in r²SCAN+rVV10 narrows the host's gap by 0.02 eV (3%).", "The host was relaxed with its symmetry kept. On a coarser k-mesh that both codes took, VASP's gap with the supercell's PAW files differs from our DFT code's in HSE06 by −0.017 eV (−1.5%), and in DD-RSH-CAM by −0.008 eV (−0.5%).", "DD-RSH-CAM's share of exact exchange comes from the electronic permittivity in r²SCAN, and wasn't made self-consistent. Fitted to the screening in the random-phase approximation on r²SCAN's bands, its inverse range is 1.18 Å⁻¹.", "The search can still miss a lower structure. In 91 settled defects of a random sample, twelve further random starting structures at each charge that they held lowered the least energy at some Fermi level by over 0.1 eV in 11, in r²SCAN's first supercell. The median of those falls was 0.4 eV (17% of the gap), and the largest 1.9 eV. Counting unstable charges too, 27 of 424 states fell by over 0.1 eV. This record's values include no such further random structures.", "At a charge of −1, the stage with random starts replaced the search's earlier state, for a gain of under 0.5 eV. That earlier state didn't go on to any larger supercell or hybrid, where it could be the lower. ", "To scale any error here, 0.1 eV is 8.7% of this crystal's gap in HSE06. The tests and other runs of ours that the methods' notes cite mostly used earlier builds of the programs."], "on r²SCAN+rVV10": ["Aligned by the mean electrostatic potential, HSE06's valence-band top lies 0.20 eV below r²SCAN+rVV10's, and its conduction-band bottom 0.17 eV above r²SCAN+rVV10's, whose gap is 0.79 eV with the supercell's settings. Unless it is said below, a deep level stays put while those edges move, so its depth changes by that edge's shift.", "With r²SCAN+rVV10, VASP also relaxed the states that are stable or nearly so in a larger supercell, of 128 atoms whose images lie 16.1 Å apart, and corrected them likewise. That changed their energies by 0.00 eV at +1, +0.01 eV at 0 and +0.09 eV at −1. In that cell they and the perfect crystal were last relaxed with four k-points in place of one, which by itself changed their energies by up to 0.01 eV. The results include those changes, while the structures and the relaxation that follows a capture are the first cell's. Any other charge takes the change of the nearest one that was repeated. Counting from the valence-band top, the first cell alone gave (0/−1) at 0.21 eV.", "No positive state was found to be stable in the gap (though the crossing (+1/0) lies only 0.20 eV inside the valence band).", "At a charge of −1, it has 4 In at 2.12 to 2.36 Å, and 3 In atoms have moved 0.6 to 0.8 Å off their sites. At a charge of 0, with one unpaired electron and 81% of the atoms' spin on one N, it has 2 In at 2.10 Å.", "At a charge of +1 it or the atoms near it can rearrange, but the best such structure that was found misses being stable by 0.20 eV where it comes nearest: it has 1 Se at 1.90 Å and 2 In at 2.14 Å, and one In atom has moved 1.4 Å away from it.", "From its element at 0 K, whatever else that would form, it costs 1.03 eV less.", "At a charge of 0 the defect can capture an electron from the conduction-band bottom, which frees 0.86 eV. Its luminescence isn't settled, since in one parabola the forces would account for under half of the relaxation within the cell (as where a bond forms or breaks, or more rarely where one k-point sets the two states' unlike orientations apart in energy). The atoms then move, by 15.3 amu^½ Å in mass-weighted distance. Any error in HSE06's gap passes into these energies.", "With the Fermi level at the valence-band top, the formation energy is 7.93 eV at a charge of −3. By these runs that charge is never stable, and in a larger cell the defect may not keep it.", "N₂ is taken as no richer than at 1000 K and 1 bar, and all else is at 0 K.", "The chemical potentials rest on energies at 0 K in r²SCAN+rVV10, by our DFT code, of the elements, the host and any competing phases, each relaxed within its symmetry and searched for lower magnetic states in small cells. Those phases were picked from lists of known and predicted crystals by earlier calculations and learned potentials' estimates, so one may have been missed. Unmeasured cells that seem to be only the host with a little of the guest weren't counted."], "on HSE06": ["Our DFT code then relaxed the perfect cell and five of the defect's structures in HSE06, on the same lattice but without dispersion forces. The perfect cell's atoms moved by up to 0.03 Å, which gained 0.04 eV, and the defect's structures were given the same moves beforehand. The valence-band top and the gap of 1.15 eV are HSE06's by our DFT code for the crystal's own cell, whose atoms were relaxed likewise, but on a k-mesh and with its symmetry kept. That narrowed the gap by 0.01 eV.", "At each structure's end our DFT code searched for a lower electronic state, with the net spin free. The atoms were held in that search, so it can miss a state that is lower only once they have moved. For the states that count it found none more than 0.03 eV lower.", "With r²SCAN+rVV10, VASP also relaxed the states that are stable or nearly so in a larger supercell, of 128 atoms whose images lie 16.1 Å apart, and corrected them likewise. That changed their energies by 0.00 eV at +1, +0.01 eV at 0 and +0.09 eV at −1. In that cell they and the perfect crystal were last relaxed with four k-points in place of one, which by itself changed their energies by up to 0.01 eV. HSE06 wasn't run in that cell, and its energies at those charges are given the same changes. Any other charge takes the change of the nearest one that was repeated.", "As the Fermi level rises through the gap, the defect's charge goes from +1 to 0, then −1. (+1/0) lies 0.03 eV above the valence-band top and 1.12 eV below the conduction-band bottom. (0/−1) lies 0.34 eV above the valence-band top and 0.81 eV below the conduction-band bottom.", "Counting from the valence-band top, the study from r²SCAN+rVV10's energies, in HSE06's gap of 1.16 eV on r²SCAN's structure, has (0/−1) at 0.30 eV.", "At a charge of −1, it has 4 In at 2.08 to 2.35 Å, and 3 In atoms have moved 0.7 Å off their sites. At a charge of 0, with one unpaired electron and 81% of the atoms' spin on one N, it has 2 In at 2.09 Å. At a charge of +1, it has 1 Se at 1.88 Å and 2 In at 2.08 Å, and one In atom has moved 1.3 Å away from it.", "The defect's own relaxation in HSE06 gained 0.05 eV at +1, 0.02 eV at 0, 0.03 eV at −1, 0.02 eV at −2 and 0.05 eV at −3.", "At a charge of 0 the defect can capture an electron from the conduction-band bottom, which frees 0.81 eV. Its luminescence isn't settled, since in one parabola the forces would account for under half of the relaxation within the cell (as where a bond forms or breaks, or more rarely where one k-point sets the two states' unlike orientations apart in energy). The atoms then move, by 15.3 amu^½ Å in mass-weighted distance. Any error in HSE06's gap passes into these energies.", "The level (+1/0) lies so near the valence-band top that the charge +1 may not be stable."], "on DD-RSH-CAM": ["Our DFT code then relaxed the perfect cell and five of the defect's structures in DD-RSH-CAM, on the same lattice but without dispersion forces. The perfect cell's atoms moved by up to 0.01 Å, which gained 0.04 eV, and the defect's structures were given the same moves beforehand. The valence-band top and the gap of 1.45 eV are DD-RSH-CAM's by our DFT code for the crystal's own cell, whose atoms were relaxed likewise, but on a k-mesh and with its symmetry kept. That narrowed the gap by 0.03 eV. DD-RSH-CAM's share of exact exchange falls from 100% at short range to 14% at long range, which is the inverse of the crystal's electronic permittivity, and is half way between at 0.4 Å.", "At each structure's end our DFT code searched for a lower electronic state, with the net spin free. The atoms were held in that search, so it can miss a state that is lower only once they have moved. For the states that count it found none more than 0.03 eV lower.", "With r²SCAN+rVV10, VASP also relaxed the states that are stable or nearly so in a larger supercell, of 128 atoms whose images lie 16.1 Å apart, and corrected them likewise. That changed their energies by 0.00 eV at +1, +0.01 eV at 0 and +0.09 eV at −1. In that cell they and the perfect crystal were last relaxed with four k-points in place of one, which by itself changed their energies by up to 0.01 eV. DD-RSH-CAM wasn't run in that cell, and its energies at those charges are given the same changes. Any other charge takes the change of the nearest one that was repeated.", "As the Fermi level rises through the gap, the defect's charge goes from 0 to −1. (0/−1) lies 0.62 eV above the valence-band top and 0.83 eV below the conduction-band bottom. No positive state was found to be stable in the gap (though the crossing (+1/0) lies only 0.01 eV inside the valence band).", "Counting from the valence-band top, the study from r²SCAN+rVV10's energies, in HSE06's gap of 1.2 eV, has (0/−1) at 0.30 eV. That puts (0/−1) 0.86 eV below HSE06's conduction-band bottom.", "At a charge of −1, it has 4 In at 2.07 to 2.34 Å, and 3 In atoms have moved 0.7 Å off their sites. At a charge of 0, with one unpaired electron and 85% of the atoms' spin on one N, it has 2 In at 2.08 Å.", "At a charge of +1 it can rearrange, but the best such structure that was found misses being stable by 0.01 eV where it comes nearest: it has 1 Se at 1.88 Å and 2 In at 2.09 Å, and one In atom has moved 1.3 Å away from it.", "The defect's own relaxation in DD-RSH-CAM gained 0.06 eV at +1, 0.03 eV at 0, 0.04 eV at −1, 0.03 eV at −2 and 0.05 eV at −3.", "At a charge of 0 the defect can capture an electron from the conduction-band bottom, which frees 0.83 eV. Its luminescence isn't settled, since in one parabola the forces would account for under half of the relaxation within the cell (as where a bond forms or breaks, or more rarely where one k-point sets the two states' unlike orientations apart in energy). The atoms then move, by 15.3 amu^½ Å in mass-weighted distance. Any error in DD-RSH-CAM's gap passes into these energies."]}, "run_times": ["HSE06 single point, with a search for lower states, in our DFT code, 2 runs (48 to 49 atoms): 199 to 411 s each on 8 vCPUs (AMD EPYC).", "HSE06 relaxation, with a search for lower states, in our DFT code, 7 runs (48 to 49 atoms): 393 to 3,928 s each on 8 vCPUs (Intel Xeon).", "HSE06 band edges of the host in our DFT code, 2 runs (4 atoms): 13 to 32 s each on 16 vCPUs (AMD EPYC, Intel Xeon).", "HSE06 relaxation of the host's own cell in our DFT code (4 atoms): 19 s on 8 vCPUs (Intel Xeon).", "DD-RSH-CAM single point, with a search for lower states, in our DFT code, 2 runs (48 to 49 atoms): 344 to 493 s each on 8 vCPUs (AMD EPYC, Intel Xeon).", "DD-RSH-CAM relaxation, with a search for lower states, in our DFT code, 7 runs (48 to 49 atoms): 1,035 to 4,065 s each on 8 vCPUs (AMD EPYC, Intel Xeon).", "DD-RSH-CAM band edges of the host in our DFT code, 2 runs (4 atoms): 20 to 46 s each on 16 vCPUs (AMD EPYC, Intel Xeon).", "DD-RSH-CAM relaxation of the host's own cell in our DFT code (4 atoms): 23 s on 8 vCPUs (Intel Xeon).", "HSE06 single point of a reference in our DFT code (2 atoms): 8 s on 8 vCPUs (AMD EPYC).", "r²SCAN+rVV10 single point, with a search for lower states, in our DFT code, 3 runs (48 to 49 atoms): 75 to 261 s each on 8 vCPUs (AMD EPYC, Intel Xeon).", "r²SCAN+rVV10 single point of a reference in our DFT code (2 atoms): 3 s on 8 vCPUs (AMD EPYC)."]}